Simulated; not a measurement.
{"formula": "CsTl2NpBr8", "space_group": "P2/m", "property": "electric field gradients and quadrupole couplings", "method": {"name": "r²SCAN+U (U = 1 eV on Np)", "program": "dft", "known_error": "In our tests on 74 crystals, none a known magnet or with a U, 83 quadrupole couplings lay typically 10% from the measured ones, but small ones can be far off, and in four salts with nearly degenerate d orbitals Fe's Mössbauer splittings were mostly 1.6 to 3 times too large."}, "notes": ["The gradients are for atoms at rest. Vzz is the tensor's principal value of largest size. A coupling is the size of eQVzz/h, for the isotope's tabulated quadrupole moment Q (Stone, IAEA, INDC(NDS)-0833, 2021). A site's number counts its element's sites in the structure's order.", "Spin–orbit coupling is left out, which can move the gradients at and beside Tl and Np. In our tests it moved some heavy elements' by next to nothing, and Bi's in Bi₂Se₃ by over half.", "We haven't compared a gradient at Tl with measurement, so the known error doesn't cover it.", "The gradients are those of the magnetic state, whose order, uneven filling of the orbitals or slight distortion can give a site a gradient or an asymmetry that the structure's symmetry forbids. Where it makes a site's atoms differ, the largest is given. An NQR line leaves out the hyperfine field of that order, which would split it.", "The remaining notes are on the crystal's structure and ground state.", "The ground state's moments on neptunium are the spins alone, without the orbital moments that spin–orbit coupling brings. The real moments on neptunium, and their order, may be quite different, or they may vanish.", "r²SCAN+U can choose the wrong magnetic order, or give one to a crystal that really has none."], "caution": "Some of these results are doubtful; see the notes after them.", "values": {"sites": {"Cs": {"Vzz_1e21_V_per_m2": 4.94, "asymmetry": 0.3, "isotope": "133Cs", "quadrupole_coupling_size_MHz": 0.41, "highest_NQR_line_MHz": 0.087}, "Tl": {"Vzz_1e21_V_per_m2": 14.3, "asymmetry": 0.68}, "Np": {"Vzz_1e21_V_per_m2": null}, "Br1": {"Vzz_1e21_V_per_m2": 34.0, "asymmetry": 0.08, "Vzz_axis": "along b", "isotope": "79Br", "quadrupole_coupling_size_MHz": 254, "highest_NQR_line_MHz": 127}, "Br2": {"Vzz_1e21_V_per_m2": -13.1, "asymmetry": 0.79, "Vzz_axis": "at 82° to its shortest bond (to Np)", "isotope": "79Br", "quadrupole_coupling_size_MHz": 97.9, "highest_NQR_line_MHz": 53.8}, "Br3": {"Vzz_1e21_V_per_m2": 14.2, "asymmetry": 0.4, "Vzz_axis": "at 13° to its shortest bond (to Np)", "isotope": "79Br", "quadrupole_coupling_size_MHz": 106, "highest_NQR_line_MHz": 54.4}}}, "structure": {"cell": {"a": 7.021, "b": 9.893, "c": 7.151, "beta": 91.96}, "sites": [["Cs", "1a", 0, 0, 0], ["Tl", "2l", 0.5, 0.242, 0.5], ["Np", "1b", 0, 0.5, 0], ["Br", "2m", 0.4379, 0, 0.2544], ["Br", "2n", 0.3316, 0.5, 0.2266], ["Br", "4o", 0.1419, 0.3025, 0.7678]], "relaxed_in": "r²SCAN+U (U = 1 eV on Np)", "starting_structure": "a calculated one from the Alexandria database"}, "ground_state": {"method": "r²SCAN+U", "program": "dft", "energy_above_hull_meV_per_atom": 126, "magnetic_order": "ferromagnetic", "kind_of_order_is_decided_in_this_method": false}, "notes_on_the_results": {"notes": ["In 10²¹ V/m², Vzz comes out as −6.46 (asymmetry 0.65) at Np. That isn't given as a value, since the f shell may be partly filled, and this calculation can't be relied on for which of its orbitals are filled.", "By Löwdin's projections, Br1's p orbital along the axis of Vzz holds 1.58 electrons, and the two across it 1.87 each on average; Br2's p orbital along the axis of Vzz holds 1.85 electrons, and the two across it 1.72 each on average; Br3's p orbital along the axis of Vzz holds 1.66 electrons, and the two across it 1.82 each on average. These counts move charge from anions to cations, so they compare only between sites with like neighbours, and to about 0.03 electron. In our tests such counts followed large changes of a gradient, but not always those of about 10%.", "At Cs and Tl, a coarser mesh of k-points may change the gradient by up to a quarter, or by 0.04 × 10²¹ V/m² where it is small.", "The remaining notes are on the crystal's structure and ground state.", "The magnetic order is undecided, since the lowest states are too close to rank with confidence.", "The magnetic order is in doubt, since the runs that ranked the orders may have filled the orbitals differently.", "The electrons with a U may settle in several states, and this is the lowest that a search found in this cell.", "The crystal comes out as a metal with its U, which suits insulators: a U favours moments, and an order of charges or orbitals that would open a gap can be missed.", "Spin–orbit coupling takes the ground state's density of states at the Fermi level from 0.17 to 0.23 per eV per atom."]}, "run_times": {"this_property": ["r²SCAN+U single point with electric field gradients, 2 runs (12 atoms, spin-polarised): 54 s (200 k-points) and 75 s (392 k-points) on 16 vCPUs (AMD EPYC).", "r²SCAN+U single point (12 atoms, 200 k-points, spin-polarised): 47 s on 16 vCPUs (AMD EPYC).", "Together these used 47 vCPU-minutes."]}}